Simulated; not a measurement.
{"material": "amorphous Si₈₅Al₁₅ oxide", "nominal_atomic_percent": {"Al": 5.13, "O": 65.81, "Si": 29.06}, "how_its_cells_were_made": "The learned potential PET-MAD-S 1.6 cooled 6 melts of about 100 atoms (starting temperature 4300 to 4500 K) at 94 to 99 K/ps, with its pressure corrected to DFT's, to 45% of their starting temperature, and then to 300 K in a few ps. VASP, in r²SCAN+rVV10 without spin, then relaxed each glass's atoms and volume at 0 K. Springs kept the hot anions from pairing. So fast a quench leaves more disorder than a real glass has, and the composition may really crystallise or unmix.", "cell": "Number 2 of 6. One cell's values scatter about the glass's.", "atoms_in_the_cell": {"Al": 4, "O": 64, "Si": 29}, "structure": {"method": "A learned potential's quench, last relaxed in r²SCAN+rVV10 by our DFT code.", "cubic_cell_side_angstrom": 11.189, "positions_angstrom": {"Al": [[8.68, 5.14, 3.92], [2.46, 2.99, 5.87], [0.68, 0.13, 4.88], [3.61, 5.38, 4.9]], "O": [[10.25, 5.83, 4.31], [1.39, 1.11, 8.06], [8.04, 2.02, 0.95], [0.96, 3.44, 7.06], [4.64, 8.51, 7.98], [10.38, 10.52, 9.03], [1.96, 3.12, 2.34], [4.6, 5.84, 0.32], [10.89, 0.03, 6.44], [0.58, 6.17, 6.78], [0.7, 2.81, 0.09], [10.62, 10.57, 0.56], [9.7, 8.53, 3.81], [9.54, 4.13, 0.67], [8.37, 3.74, 2.98], [6.85, 4.35, 0.87], [2.02, 0.72, 1.38], [9.25, 8.65, 10.47], [8.41, 2.3, 9.53], [8.31, 6.22, 9.62], [4.55, 4.14, 2.24], [6.72, 6.09, 7.44], [4.61, 8.31, 10.75], [0.1, 7.11, 9.14], [0.44, 7.19, 2.5], [6.97, 8.08, 5.83], [8.8, 6.52, 2.5], [8.29, 11.1, 10.58], [7.32, 7.41, 0.5], [11.02, 8.74, 7.11], [6.12, 1.54, 10.43], [2.56, 5.93, 3.66], [4.4, 0.09, 0.58], [10.5, 3.89, 9.4], [6.12, 6.27, 2.46], [7.91, 10.28, 4.8], [3.02, 7.55, 1.65], [4.08, 1.62, 2.72], [7.29, 8.68, 2.81], [3.65, 1.24, 9.46], [4.22, 9.22, 5.38], [0.1, 10.72, 3.37], [8.52, 4.27, 7.78], [8.64, 9.83, 7.21], [2.42, 7.1, 10.41], [3.45, 3.54, 4.45], [10.02, 2.12, 7.49], [2.3, 10.87, 4.99], [0.96, 1.85, 5.42], [1.85, 5.16, 8.87], [0.5, 5.43, 11.13], [3.5, 10.75, 7.46], [3.69, 10.24, 2.86], [3.5, 2.13, 6.92], [10.82, 1.59, 2.03], [2.76, 4.83, 6.35], [9.29, 6.79, 7.34], [6.09, 10.36, 6.76], [7.5, 5.63, 4.99], [5.39, 10.45, 9.53], [4.99, 6.24, 5.38], [6.87, 8.36, 9.32], [8.9, 10.75, 2.46], [2.15, 8.47, 3.96]], "Si": [[4.85, 0.55, 10.29], [9.66, 10.23, 10.47], [10.21, 10.1, 7.46], [3.03, 1.03, 7.97], [5.34, 8.85, 9.41], [1.09, 2.06, 1.46], [1.49, 4.96, 7.33], [9.35, 3.13, 8.55], [7.97, 7.67, 10.26], [8.18, 5.83, 8.04], [8.47, 9.57, 3.48], [3.11, 9.71, 4.29], [4.58, 9.73, 6.87], [5.54, 5.13, 1.43], [3.53, 0.33, 1.9], [7.7, 1.41, 10.67], [2.04, 7.24, 2.92], [0.34, 1.78, 7.01], [10.24, 7.08, 3.32], [10.87, 4.04, 10.96], [8.2, 3.56, 1.4], [3.5, 3.11, 2.88], [10.43, 11.18, 2.09], [1.2, 6.22, 9.91], [7.39, 9.6, 6.18], [10.82, 7.21, 7.59], [6.49, 6.51, 5.87], [7.35, 7.25, 2.08], [3.67, 7.18, 0.22]]}}, "density": {"method": "The volume that VASP's r²SCAN+rVV10 gave after the learned potential's quench.", "known_error": "It was 4% from the measured density (root mean square) in 45 oxide glasses and dense films.", "g_per_cm3": 2.31}, "thermal_conductivity": {"method": "Calculated by the harmonic theory of Allen and Feldman, in r²SCAN+rVV10 without spin, by our plane-wave PAW DFT code. That relaxed the cell's atoms again at its volume, to 0.003 eV/Å, and found its force constants by perturbation theory, at 500 eV and Γ. They were interpolated to 4×4×4 wavevectors, with the long-ranged forces of the Born charges. A mode's diffusivity sums its couplings to the others by the heat flux, and we gave that sum's delta function a Gaussian's standard deviation of 1.6 meV, which is four spacings of the lower half of the modes. The modes have Bose–Einstein statistics, and the structure is frozen at every temperature. Anharmonicity, the long free paths of sound waves, any electrons' heat and a film's interfaces are left out.", "known_error": "It usually reads low, and it failed its check on films. For about 55 bulk oxide glasses at room temperature, it gave a median 0.8 of the measured value, and 0.65 to 1.1 for eight in ten. About a quarter of those were measured as diffusivities, which we multiplied by our own heat capacities. For 19 oxide and nitride films the median was 0.8 too, but that range was 0.5 to 1.6, and it predicted the changes between one laboratory's films no better than assuming none. In–Zn and In–Ga–Zn oxides read 0.45 to 0.75, and no oxide of Hf or Zr could be checked. Other temperatures are nearly unchecked, and the cold values can be much lower still, as Si₃N₄'s was at 100 K.", "at_300_k_w_per_m_k": 0.963, "along_x_y_and_z_at_300_k_w_per_m_k": [1.02, 0.955, 0.913], "by_temperature_w_per_m_k": {"100 K": 0.463, "150 K": 0.656, "200 K": 0.791, "250 K": 0.89, "300 K": 0.963, "400 K": 1.06, "500 K": 1.13, "600 K": 1.17}}, "dielectric_response": {"method": "Perturbation theory in r²SCAN+rVV10 by our DFT code, on a shifted 2×2×2 mesh, with the ions' part from the harmonic modes at Γ. One soft mode can dominate that part in a cell.", "known_error": "These weren't themselves checked against measurements. In 356 oxide cells both constants were a median 2% above those of a method in VASP, whose static constant erred by about 25% against measured oxides. That one was 1.6 to 1.8 times too high for five of nine films with much La or Zr, and only 0.4 to 0.6 of the four highest measured constants, those of Nb₂O₅, SrTa₂O₆, LaLuO₃ and a bismuth borate.", "electronic_dielectric_constant": 2.2, "static_dielectric_constant": 4.11, "mean_born_charges_e": {"Al": 2.63, "O": -1.62, "Si": 3.21}}, "run_times": ["r²SCAN+rVV10 relaxation, perturbation theory with a field and Allen–Feldman sums in our DFT code (97 atoms): 459 s on 16 vCPUs (AMD EPYC)."]}